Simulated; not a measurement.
{"formula": "Mg2C3", "space_group": "Pnnm", "property": "point defect", "of": {"defect": "B on C's site", "site": ["C", "2a", 0, 0, 0]}, "method": {"name": "r²SCAN supercell at one k-point, searched from several starting structures in PBEsol, corrected for its size, and set against HSE06's band edges", "program": "VASP 6.6.1, with our DFT code for the band edges and the permittivity, and pydefect 0.10.1 for the correction", "known_error": "Twenty-four acceptors' levels were 0.26 eV from measured ones on average, and mostly too deep, and localised holes were up to 0.8 eV too deep; formation energies were 0.5 eV off for Schottky and Frenkel pairs, nearly all in halides, and a like calculation of neutral oxygen vacancies was 0.8 eV off."}, "notes": ["The remaining notes are on the crystal's structure and ground state.", "The gap in r²SCAN is typically 20 to 30% too narrow, by our tests."], "caution": "Some of these results are doubtful; see the notes after them.", "structure": {"cell": {"a": 5.264, "b": 6.401, "c": 3.718}, "sites": [["Mg", "4g", 0.3917, 0.2089, 0], ["C", "2a", 0, 0, 0], ["C", "4g", 0.207, 0.8827, 0]], "relaxed_in": "r²SCAN", "starting_structure": "a calculated one from the Materials Project"}, "values": {"host_band_gap_eV": 2.42, "stable_charges": [0, -1], "further_charges_may_be_stable": true, "transition_levels": [{"charges": "0/-1", "above_valence_band_eV": 0.81, "below_conduction_band_eV": 1.61, "kind": "hole localised at the defect"}], "formation_energy_with_fermi_level_at_valence_band_top_eV": {"+1": 1.41, "0": 0.81, "-1": 1.62}, "formation_energy_with_fermi_level_in_mid_gap_eV": 0.41, "growth_for_these_energies": {"favours_the_defect": "most", "chemical_potentials_from_elements_at_0_K_eV": {"B": -0.57, "C": 0.0}, "in_equilibrium_with": ["the phases into which the crystal would decompose, in its place", "elemental C", "elemental Mg", "solid MgB₂C₂ from the Materials Project"]}, "unpaired_electrons": {"0": 1, "-1": 0}}, "ground_state": {"method": "r²SCAN", "program": "our DFT code", "energy_above_hull_meV_per_atom": 59, "magnetic_order": "none"}, "notes_on_the_results": {"notes": ["Charges from +1 to −1 were calculated, in a supercell of 80 atoms whose images lie 10.5 Å apart. There, at one mean-value k-point, away from Γ, VASP relaxed eight defect structures with PBEsol, and then, with r²SCAN, the best at each charge that the defect held. A relaxation stops, often at its first step in the second functional, once it is predicted to gain under 4 meV more in the first or 8 meV in the second, and that gain is counted. One that runs out of steps may have up to 50 meV left. The size correction (after Kumagai and Oba) uses a static permittivity of 6.7 to 14.2 by axis. Of two sites it is on the one that is lowest at a charge of −1, by 1.25 eV in PBEsol. Its other charges were started only there, and on another site its levels may differ.", "Aligned by the mean electrostatic potential, HSE06's valence-band top lies 0.37 eV below r²SCAN's, and its conduction-band bottom 0.07 eV above r²SCAN's, whose gap is 1.98 eV with the supercell's settings. Unless it is said below, a deep level stays put while those edges move, so its depth changes by that edge's shift.", "At the level (0/−1) the hole is localised on and around one C (one with 1 B and 4 Mg neighbours). Its energy is taken from the orbital that it empties, in the distorted cell with that orbital filled, since r²SCAN would spread it out, and moves with the valence-band top from r²SCAN to HSE06. In our tests holes that spread this far over their neighbours came out 0.2 to 0.3 eV too deep in a cell of the usual size. It isn't known whether the defect can turn positive, since no starting structure put a second hole into the first one's distortion.", "At a charge of −1, it has 2 C at 1.43 Å, where C had 2 C at 1.32 Å. At a charge of 0 the defect has the localised hole. 25% of its orbital is on one C, with 53% in all on five more C, up to 4.6 Å away. The first C's bond to B, of 1.43 Å, hardly changes, and its 4 bonds to Mg, of 2.12 to 2.23 Å, lengthen by 0.04 Å.", "These energies put the crystal 59 meV per atom above its competing phases of other formulas, so it is taken as level with them, which narrows the chemical potentials' range or fixes them.", "The following capture's numbers are only for information, and aren't settled, since the carrier is loosely trapped, and in GaN such a one's emission came out 0.8 eV too low. At a charge of 0 the defect can capture an electron from the conduction-band bottom, which frees 1.61 eV. The atoms then move, by 1.0 amu^½ Å in mass-weighted distance, and give 0.37 eV to phonons, so the emission peaks at 1.24 eV. Of that relaxation, 0.19 eV is the correction for the cell's size, mostly for the ions' polarisation beyond it. The motion and its forces are only those within the cell. By the forces that set off that motion, the phonons' mean energy is 61 meV, and so the Huang–Rhys factor is 6.1. That makes the band 0.36 eV wide at half its height in the cold, and 0.39 eV at 300 K. The two states' parabolas cross 1.0 eV up, which is the classical barrier to capture without light. Any error in HSE06's gap passes into these energies.", "With the Fermi level less than 0.80 eV below the conduction-band bottom its energy is below zero, so it would form until it had pushed the Fermi level back. No growth is in equilibrium with so unstable a crystal. Its own atoms' chemical potentials are on average 0.06 eV higher than those that are used, and one element's may be many times that, which would shift the formation energies, but not the levels.", "At a charge of +1, where it isn't stable, the last carriers may be the band's own, which only so small a cell holds near the defect. Only the nearest neighbours are listed, so longer bonds may be left out. HSE06 often makes so wide a gap too narrow, by a few tenths of an eV or, in the widest, by over 2 eV, so levels may lie further from one edge or both than is given, and one just inside the true gap may be missed. The edges' error also passes into the formation energies of charged states, and of those with a shallow or localised carrier."]}, "run_times": {"this_property": ["Our DFT code, r²SCAN single point (10 atoms, 72 k-points): 3 s on 4 vCPUs (AMD EPYC 9R45).", "Our DFT code, HSE06 single point with band energies (10 atoms, 90 k-points, bands at 3 k-points): 19 s on 16 vCPUs (AMD EPYC).", "Our DFT code, r²SCAN single point with band energies (10 atoms, 192 k-points, bands at 4 k-points): 8 s on 4 vCPUs (Intel Xeon Platinum 8259CL).", "Our DFT code, r²SCAN DFPT Γ-point phonons, permittivity and Born charges with their ground state (10 atoms, 120 k-points, further k-points of its own for the field's response): 36 s on 4 vCPUs (AMD EPYC).", "pydefect, finite-size charge corrections, 20 runs: 2 to 5 s each on 4 vCPUs (AMD EPYC), summing to 60 s.", "Its runs, timed or not, include those on the perfect crystal, and any on an element, but not those behind its hull of competing phases."]}}